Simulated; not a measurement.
{"formula": "MgZrZnGa", "space_group": "Pmmm", "property": "surface energy and work function", "of": {"face": "(1 0 0)", "terminations": ["MgZr, with ZnGa at 1.97 Å beneath it as cut", "ZnGa, with MgZr at 1.97 Å beneath it as cut"]}, "method": {"name": "r²SCAN on a slab", "program": "dft", "known_error": "In our r²SCAN tests, work functions were 0.2 eV too low on average and up to 0.7 (37 faces of 16 crystals), and five elements' mean surface energies within 21% of measurement; compounds' are untested."}, "notes": ["The surface stress is rough: in our test on one face of a metal, it went from 0.8 to 1.9 N/m with the mesh and the thickness.", "The cut breaks 11.1 Mg–Ga (2.93 Å), 11.1 Mg–Zn (2.87 Å), 11.1 Zr–Ga (2.87 Å) and 11.1 Zr–Zn (2.93 Å) bonds per nm², for the two new faces together.", "The slab's two sides differ, so its energy and stress are their means, and any pair of numbers is in the order of the terminations.", "The slab is bare and stoichiometric. A learned potential (PET-OMat) chose its cut and starting positions, from which r²SCAN relaxed it, with its middle held. A reconstruction may have been missed, and no other thickness was tried."], "values": {"mean_surface_energy_J_per_m2": 1.82, "work_function_eV": [4.05, 3.76], "mean_tensile_surface_stress_averaged_over_directions_N_per_m": -0.3, "outer_atoms_move_out_from_slab_middle_A": [{"Mg": 0.12, "Zr": -0.15}, {"Zn": -0.18, "Ga": -0.17}]}, "structure": {"cell": {"a": 3.939, "b": 4.164, "c": 4.326}, "sites": [["Mg", "1a", 0, 0, 0], ["Zr", "1g", 0, 0.5, 0.5], ["Zn", "1f", 0.5, 0.5, 0], ["Ga", "1d", 0.5, 0, 0.5]], "relaxed_in": "r²SCAN", "starting_structure": "a calculated one from the Alexandria database", "slab": {"atoms": 16, "thickness_A": 15.8, "surface_cell": {"a": 4.16, "b": 4.33, "gamma": 90.0}}}, "ground_state": {"method": "r²SCAN", "program": "dft", "energy_above_hull_meV_per_atom": 24, "magnetic_order": "none"}, "run_times": {"this_property": ["The learned potential PET-OMat, first guess at the structure, which DFT may not use (4 atoms): 9 s on 4 vCPUs (Intel Xeon).", "The learned potential PET-OMat, screening and relaxations of candidate slabs, 3 runs (at most 112 atoms): from 20 s (1 face) to 2.7 min (12 faces) on 16 vCPUs, summing to 3.9 min.", "r²SCAN relaxation in a fixed cell, 3 runs (16 atoms, cell with vacuum, 4 steps): from 11 s (81 k-points) to 29 s (90 k-points) on 16 vCPUs, summing to 53 s.", "r²SCAN single point, 3 runs (16 atoms, cell with vacuum): from 14 s to 15 s (both of those: 182 k-points) on 16 vCPUs (AMD EPYC), summing to 43 s.", "r²SCAN single point, 3 runs (4 atoms): from 9 s (2,873 k-points) to 17 s (2,730 k-points) on 4 vCPUs (AMD EPYC), summing to 37 s.", "Together these used 92 vCPU-minutes.", "These runs were for 3 cuts of its faces together."]}}